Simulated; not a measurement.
{"material": "GaN with Sc on 8.33% of the cation sites, stress-free", "series": ["GaN with n Sc on cation sites, in a cell of 48 formula units, stress-free: the number n changes", "GaN with 4 X on cation sites, in a cell of 48 formula units, stress-free: the element X changes"], "method": "Plane-wave PAW DFT in our DFT code, with static nuclei, in a neutral periodic cell of 48 formula units, Ga44Sc4N48. Structures were searched with the learned potential PET-MAD, which also proposed the steps, and relaxed on r²SCAN+rVV10's forces at the k-point (¼, ¼, ¼). Values in r²SCAN, PBEsol and LDA are each relaxed again in that functional, on its own lattice, and HSE06's are single points on the r²SCAN+rVV10 structures. Energies, gaps and charges are taken on four k-points that include Γ, after a search for lower electronic states, which also tries spin in the main method, and in the others if the gap is narrow. A gap is between the last filled and the first empty level there, a defect's included. The smooth cutoff is centred at 570 eV, or 510 eV in HSE06. The cell's size and c/a are free, and it keeps its hexagonal shape. The cations are in one fixed quasi-random arrangement. Coordinations are Hoppe's effective ones, with their weighted bond lengths. The dopants' and vacancies' sites aren't searched again in the reversed state, so it can differ in energy. Uniform reversal is a climbing elastic band on which the columns of atoms along c are held in step. The atoms are otherwise free. A barrier is its top over the starting state. That top wasn't tested for a second unstable direction, so a lower way may lie beside it. The polarisation is half the charge that a reversal moves along c, by Berry phases. Those phases, and the images' and the reversed state's energies, are at (¼, ¼, ¼). The steepest slope is the field along c at which the band's own path would run downhill throughout. Nothing is relaxed in a field, so it only estimates the intrinsic coercive field. Real films switch by nuclei and moving walls, at lower fields. The free path holds no atoms, and its barrier depends on the cell's size. It was searched with PET-MAD, on which its way between the saddles rests. The other methods have only the saddle that is highest in the main one.", "known_errors": ["The checks against measurements give mean differences, for r²SCAN+rVV10 unless another method is named. Our marks were set beforehand. A value's is in brackets, and changes between compositions or stresses have to be within 50% of their size, with 80% going the right way.", "The polarisation, against the remanent one of AlScN, AlBN, AlYN, AlGdN, GaScN and ZnMgO films: 7% off on 15 values (mark 10%); the changes are 37% off; 6 of 6 go the right way. This met our marks.", "The steepest slope of a uniform reversal's energy against its polarisation, in stress-free cells, against alloy films' coercive fields: 4.0 times as large on 9 values (mark 50%). This missed our marks. In clamped AlScN it's 6 times. Films switch by nuclei and moving walls.", "That slope's relative changes, against those of coercive fields: the changes are 39% off; 12 of 14 go the right way. This met our marks.", "Barriers have no measured values. Other dopants weren't checked, nor the effects of vacancies.", "VASP's r²SCAN+rVV10 differs by 1% on 6 barriers (of 228 meV per formula unit on average).", "In undoped crystals, on 24 barriers (of 409 meV per formula unit on average), the differences from the RPA are 3% for r²SCAN+rVV10, 4% for r²SCAN, 8% for PBEsol, 4% for LDA and 2% for HSE06.", "The free path is searched twice, the second time harder, and the lower sound one is kept. ", "Our DFT code warns that the Berry phases' mesh is coarse, but 2×2×4 k-points changed 7 polarisations by 0.2% at most.", "Another quasi-random arrangement of the dopants changed 12 uniform barriers by 4% on average, and 19 meV per formula unit at most."], "starting_state": {"r²SCAN+rVV10": {"a_A": 3.205, "c_A": 5.188, "c_over_a": 1.619, "mean_u": 0.3784, "least_and_most_buckling_of_a_column_A": [0.57, 0.65], "volume_per_cation_site_A3": 23.08, "by_element": {"Ga": {"coordination": 4.0, "bond_A": 1.948, "bader_charge_e": 1.66}, "Sc": {"coordination": 4.0, "bond_A": 2.063, "bader_charge_e": 1.9}, "N": {"coordination": 4.0, "bond_A": 1.955, "bader_charge_e": -1.68}}}, "gap_eV": {"r²SCAN+rVV10": 2.56, "HSE06": 3.43}}, "uniform_reversal": {"by the layered hexagonal structure": {"motion": "Each buckled layer flattens, and buckles the other way.", "barrier_meV_per_formula_unit": {"r²SCAN+rVV10": 410.6, "r²SCAN": 418.1, "PBEsol": 389.2, "LDA": 402.7, "HSE06": 413.8}, "polarisation_uC_per_cm2": {"r²SCAN+rVV10": 130.4, "r²SCAN": 129.8, "PBEsol": 130.1, "LDA": 132.8}, "steepest_slope_as_a_field_there_and_back_MV_per_cm": {"r²SCAN+rVV10": [35.9, 35.9], "r²SCAN": [35.5, 35.6], "PBEsol": [34.2, 34.5], "LDA": [35.7, 35.7]}, "reversed_state's_energy_meV_per_formula_unit": {"r²SCAN+rVV10": 0.0, "r²SCAN": 0.0, "PBEsol": 0.0, "LDA": -0.1}, "r²SCAN+rVV10": {"anions'_mean_travel_against_the_cations_A": 1.262, "effective_charge_of_an_anion_over_that_travel_e": -2.98, "images": {"charge_switched_uC_per_cm2": [0.0, 6.6, 17.3, 34.7, 60.8, 93.7, 130.4, 167.1, 200.1, 226.1, 243.5, 254.1, 260.7], "energy_meV_per_formula_unit": [0.0, 19.1, 73.9, 158.8, 267.9, 369.1, 411.0, 369.1, 267.9, 158.5, 73.5, 19.1, 0.0], "largest_force_left_eV_per_A": 0.07}}, "top": {"r²SCAN+rVV10": {"a_A": 3.339, "c_A": 4.655, "c_over_a": 1.394, "mean_u": 0.5, "least_and_most_buckling_of_a_column_A": [0.0, 0.0], "volume_per_cation_site_A3": 22.47, "by_element": {"Ga": {"coordination": 3.6, "bond_A": 1.951, "bader_charge_e": 1.7}, "Sc": {"coordination": 4.5, "bond_A": 2.105, "bader_charge_e": 1.91}, "N": {"coordination": 3.6, "bond_A": 1.961, "bader_charge_e": -1.72}}}, "gap_eV": {"r²SCAN+rVV10": 1.97, "HSE06": 2.78}}}}, "lowest_free_path_found": {"search": "PET-MAD relaxed 10 paths, towards 1 reversed state. The one that was kept, by its r²SCAN+rVV10 top, began as the route by the layered hexagonal structure, taken by single columns. It has 21 high summits in PET-MAD, of which r²SCAN+rVV10 refined 1.", "barrier_meV_per_formula_unit": {"r²SCAN+rVV10": 109.0, "r²SCAN": 103.1, "PBEsol": 102.0, "LDA": 108.9, "HSE06": 99.6}, "r²SCAN+rVV10": {"barrier_eV_per_cell": 5.23, "barrier_over_the_lowest_uniform_one": 0.27, "columns_at_the_top": {"under a fifth of the way": 15, "on their way": 1, "over four fifths of the way": 8}}, "top": {"r²SCAN+rVV10": {"a_A": 3.22, "c_A": 5.263, "c_over_a": 1.634, "mean_u": 0.4627, "least_and_most_buckling_of_a_column_A": [-0.68, 0.68], "volume_per_cation_site_A3": 23.63, "by_element": {"Ga": {"coordination": 3.9, "bond_A": 1.944, "bader_charge_e": 1.67}, "Sc": {"coordination": 4.0, "bond_A": 2.066, "bader_charge_e": 1.9}, "N": {"coordination": 3.9, "bond_A": 1.951, "bader_charge_e": -1.68}}}, "gap_eV": {"r²SCAN+rVV10": 2.29, "HSE06": 3.15}}}, "changes": {"from": "GaN, stress-free", "the barrier to uniform reversal by the layered hexagonal structure, in meV per formula unit": {"r²SCAN+rVV10": -79.6, "r²SCAN": -77.3, "PBEsol": -78.9, "LDA": -84.3, "HSE06": -75.9, "methods_agree_on_the_sign": "yes"}, "the barrier on the lowest free path found, in meV per formula unit": {"r²SCAN+rVV10": -17.2, "r²SCAN": -16.9, "PBEsol": -16.5, "LDA": -17.7, "HSE06": -16.8, "methods_agree_on_the_sign": "yes"}, "the polarisation that reverses by the layered hexagonal structure, in μC/cm²": {"r²SCAN+rVV10": -3.8, "r²SCAN": -3.7, "PBEsol": -3.6, "LDA": -3.8, "methods_agree_on_the_sign": "yes"}}, "r²SCAN+rVV10_structure_at_the_top_by_the_layered_hexagonal_structure": {"cell_A": [[10.017, 0.0, 0.0], [0.0, 11.566, 0.0], [0.0, 0.0, 9.31]], "fractional_positions": {"Ga": "0.0011 0.0010 0.9695; 0.1672 0.2507 0.9687; 0.0012 0.1671 0.2175; 0.1651 0.4170 0.2196; 0.9955 0.0005 0.4696; 0.1619 0.2512 0.4703; 0.9998 0.1673 0.7218; 0.1637 0.4176 0.7185; 0.0004 0.4998 0.9705; 0.1666 0.7503 0.9684; 0.0025 0.6667 0.2171; 0.1649 0.9165 0.2196; 0.9942 0.4993 0.4683; 0.1609 0.7512 0.4701; 0.9993 0.6659 0.7218; 0.1637 0.9164 0.7193; 0.3325 0.9998 0.9692; 0.4995 0.2472 0.9674; 0.3316 0.1682 0.2209; 0.4996 0.4121 0.2199; 0.5038 0.2490 0.4730; 0.3314 0.1642 0.7187; 0.3325 0.5011 0.9683; 0.4987 0.7509 0.9703; 0.3306 0.6695 0.2205; 0.4985 0.9197 0.2195; 0.5035 0.7519 0.4687; 0.3313 0.6705 0.7173; 0.5017 0.9162 0.7194; 0.6668 0.9992 0.9707; 0.8334 0.2489 0.9696; 0.6668 0.1658 0.2179; 0.8342 0.4120 0.2165; 0.6716 0.9990 0.4686; 0.8331 0.2489 0.4700; 0.6690 0.1618 0.7219; 0.8367 0.4164 0.7231; 0.6680 0.4993 0.9702; 0.8352 0.7510 0.9719; 0.8366 0.9195 0.2163; 0.6710 0.4985 0.4702; 0.8350 0.7508 0.4673; 0.6704 0.6696 0.7213; 0.8351 0.9165 0.7229", "Sc": "0.3324 0.0001 0.4699; 0.5031 0.4153 0.7222; 0.3307 0.5023 0.4679; 0.6669 0.6661 0.2182", "N": "0.0015 0.0028 0.2151; 0.1659 0.2507 0.2172; 0.9987 0.1651 0.4726; 0.1540 0.4141 0.4659; 0.9997 0.0010 0.7241; 0.1667 0.2511 0.7218; 0.0003 0.1677 0.9667; 0.1679 0.4173 0.9724; 0.9983 0.5004 0.2148; 0.1656 0.7503 0.2167; 0.9985 0.6640 0.4716; 0.1541 0.9140 0.4677; 0.0001 0.4998 0.7240; 0.1644 0.7514 0.7218; 0.0001 0.6666 0.9673; 0.1673 0.9168 0.9712; 0.3315 0.0018 0.2233; 0.4989 0.2475 0.2174; 0.3321 0.1775 0.4707; 0.5093 0.4135 0.4758; 0.3316 0.9973 0.7159; 0.5013 0.2379 0.7227; 0.3321 0.1654 0.9688; 0.4985 0.4160 0.9659; 0.3347 0.5006 0.2230; 0.4913 0.7559 0.2173; 0.3324 0.6796 0.4695; 0.5113 0.9148 0.4716; 0.3253 0.5048 0.7137; 0.5016 0.7493 0.7217; 0.3330 0.6665 0.9687; 0.4986 0.9176 0.9673; 0.6671 0.9992 0.2151; 0.8348 0.2469 0.2206; 0.6680 0.1641 0.4674; 0.8330 0.4146 0.4689; 0.6692 0.9973 0.7243; 0.8323 0.2497 0.7190; 0.6674 0.1662 0.9723; 0.8342 0.4149 0.9707; 0.6663 0.4889 0.2157; 0.8434 0.7552 0.2204; 0.6682 0.6650 0.4661; 0.8339 0.9163 0.4686; 0.6781 0.5061 0.7244; 0.8351 0.7518 0.7187; 0.6674 0.6677 0.9733; 0.8344 0.9168 0.9707"}}, "run_times": ["one route's r²SCAN+rVV10 relaxations and elastic bands in our DFT code, with starts and steps from PET-MAD (96 atoms): 763 s on 4 vCPUs (AMD EPYC).", "a search for paths with PET-MAD, and its r²SCAN+rVV10 saddles in our DFT code (96 atoms): 3,526 s on 8 vCPUs (AMD EPYC).", "a search for paths with PET-MAD, and its r²SCAN+rVV10 saddles in our DFT code (96 atoms): 4,664 s on 16 vCPUs (AMD EPYC).", "r²SCAN+rVV10 single points in our DFT code, with a search for lower electronic states and Bader charges (96 atoms): 435 s on 16 vCPUs (AMD EPYC).", "the phases, bands and saddle relaxed again in r²SCAN, in our DFT code, with steps from PET-MAD (96 atoms): 410 s on 8 vCPUs (AMD EPYC).", "r²SCAN single points in our DFT code, with a search for lower electronic states (96 atoms): 205 s on 16 vCPUs (AMD EPYC).", "the phases, bands and saddle relaxed again in PBEsol, in our DFT code, with steps from PET-MAD (96 atoms): 406 s on 8 vCPUs (AMD EPYC).", "PBEsol single points in our DFT code, with a search for lower electronic states (96 atoms): 92 s on 16 vCPUs (AMD EPYC).", "the phases, bands and saddle relaxed again in LDA, in our DFT code, with steps from PET-MAD (96 atoms): 402 s on 8 vCPUs (AMD EPYC).", "LDA single points in our DFT code, with a search for lower electronic states (96 atoms): 63 s on 16 vCPUs (AMD EPYC).", "HSE06 single points in our DFT code, with a search for lower electronic states (96 atoms): 56 s on one H200.", "r²SCAN+rVV10 single points in our DFT code, with a search for lower electronic states and Berry phases (96 atoms): 375 s on 8 vCPUs (AMD EPYC).", "r²SCAN single points in our DFT code, with a search for lower electronic states and Berry phases (96 atoms): 287 s on 16 vCPUs (AMD EPYC).", "PBEsol single points in our DFT code, with a search for lower electronic states and Berry phases (96 atoms): 73 s on 16 vCPUs (AMD EPYC).", "LDA single points in our DFT code, with a search for lower electronic states and Berry phases (96 atoms): 93 s on 16 vCPUs (AMD EPYC)."]}